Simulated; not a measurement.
{"formula": "Sr3Mg3Ga8", "space_group": "Immm", "property": "relaxed structure and formation energy", "method": {"name": "r²SCAN", "program": "dft", "known_error": "On alloys and other crystals with few anions or none in our tests, it missed measured formation enthalpies by 0.05 eV per atom and volumes by 1.5% on average. Its competing phases and elements may have used any of our builds. Put on one zero, their energies agreed within 0.13 meV per atom in nine of ten, but about one magnetic run in fifty ended in another state."}, "notes": ["A learned potential took the relaxation's first steps, and DFT finished it. No distortion of lower symmetry was looked for, except any that an order of spins or orbitals brings, so the crystal may be unstable against one.", "The hull is built from a list of measured and predicted phases of these elements, in the same method. Most of those were relaxed by a learned potential and then loosely by DFT, which in a few left the potential's cell as it was.", "The states at the Fermi level are averaged over about 0.1 eV.", "A label such as Sr1 counts that element's sites, in the structure's order.", "The formation energy is relative to fcc Sr (ferromagnetic in r²SCAN, unlike the real metal; the moments lower that metal by about 8 meV per Sr atom), hcp Mg and α-Ga.", "Our list of phases has no other structure of this formula, so none was compared."], "values": {"formation_energy_eV_per_atom": -0.43, "energy_above_hull_meV_per_atom": 32, "cohesive_energy_eV_per_atom": 2.8, "band_gap_eV": 0.0, "states_at_fermi_level_per_eV_per_atom": 0.27, "unenhanced_sommerfeld_coefficient_mJ_per_K2_per_mol_of_atoms": 0.64, "density_g_per_cm3": 4.8, "volume_Å3_per_atom": 22.1, "magnetic_order": "none", "dimensions_of_bonding": 3, "is_polar": false, "nearest_neighbours_Å": {"Ga–Ga": 2.66, "Mg–Ga": 2.78, "Mg–Mg": 3.06, "Sr–Ga": 3.2}, "neighbours": {"Sr1": "12 Ga (4 at 3.42 and 8 at 3.45 Å) and 4 Mg at 3.69 Å", "Sr2": "10 Ga (4 at 3.20, 4 at 3.27 and 2 at 3.44 Å) and 4 Mg (2 at 3.45 and 2 at 3.55 Å)", "Mg1": "4 Mg at 3.06 Å, 4 Ga at 3.06 Å and 4 Sr at 3.55 Å [cuboctahedron]", "Mg2": "6 Ga (2 at 2.78 and 4 at 3.04 Å), 2 Mg at 3.06 Å and 4 Sr (2 at 3.45 and 2 at 3.69 Å)", "Ga1": "3 Ga (2 at 2.66 and 1 at 2.74 Å), 3 Mg (2 at 3.04 and 1 at 3.06 Å) and 4 Sr (2 at 3.27, 1 at 3.42 and 1 at 3.44 Å)", "Ga2": "4 Ga (3 at 2.66 and 1 at 2.74 Å), 1 Mg at 2.78 Å and 4 Sr (2 at 3.20 and 2 at 3.45 Å)"}, "lowest_mixture_of_other_formulas": [{"formula": "SrMgGa3", "space_group": "I-4m2", "share_of_atoms": 0.714, "formation_energy_eV_per_atom": -0.46, "structure_is_by_analogy": true}, {"formula": "SrMg2Ga2", "space_group": "I4/mmm", "share_of_atoms": 0.179, "formation_energy_eV_per_atom": -0.39, "structure_is_from": "OQMD"}, {"formula": "SrGa2", "space_group": "P6/mmm", "share_of_atoms": 0.107, "formation_energy_eV_per_atom": -0.602, "structure_is_from": "the Materials Project"}], "energy_above_that_mixture_meV_per_atom": 32}, "structure": {"cell": {"a": 4.479, "b": 10.025, "c": 13.777}, "sites": [["Sr", "2a", 0, 0, 0], ["Sr", "4i", 0, 0, 0.2998], ["Mg", "2d", 0.5, 0, 0.5], ["Mg", "4h", 0, 0.2072, 0.5], ["Ga", "8l", 0, 0.273, 0.1484], ["Ga", "8l", 0, 0.3675, 0.3352]], "relaxed_in": "r²SCAN", "before_relaxation": {"source": "a calculated one from the Alexandria database", "space_group": "Immm", "cell": {"a": 4.543, "b": 10.067, "c": 13.87}, "sites": [["Sr", "2a", 0, 0, 0], ["Sr", "4i", 0, 0, 0.2995], ["Mg", "2d", 0.5, 0, 0.5], ["Mg", "4h", 0, 0.2052, 0.5], ["Ga", "8l", 0, 0.2749, 0.1473], ["Ga", "8l", 0, 0.3673, 0.3356]]}}, "notes_on_the_results": {"notes": ["The relaxed crystal is itself among the listed phases, one from Alexandria.", "No moments survive from a start with parallel spins.", "Its electrons could fill whole bands, but these overlap the next by at least 1.23 eV."]}, "run_times": {"relaxation_and_ground_state": ["The learned potential PET-MAD, first guess at the structure, which DFT may not use (14 atoms): 10 s on 4 vCPUs (AMD EPYC).", "r²SCAN single point, 2 runs (14 atoms): 16 s (135 k-points, light settings) and 32 s (45 k-points, spin-polarised) on 4 vCPUs (Intel Xeon).", "r²SCAN single point, 2 runs (14 atoms): 12 s (288 k-points) and 18 s (135 k-points, spin-polarised, light settings) on 16 vCPUs (Intel Xeon).", "r²SCAN relaxation, 2 runs (14 atoms): 8 s (135 k-points, 5 steps) and 23 s (288 k-points, 4 steps) on 16 vCPUs.", "r²SCAN single point with band energies (14 atoms, 135 k-points, bands at 148 k-points): 12 s on 16 vCPUs (AMD EPYC).", "Together these used 23 vCPU-minutes."]}}